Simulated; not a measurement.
{"formula": "VPd3Au2", "space_group": "Cmmm", "property": "magnetic moments under pressure", "method": {"name": "r²SCAN, from cells of slightly less and more volume with the shape and atoms relaxed, at 0 K", "program": "dft", "known_error": "In our tests of r²SCAN on three strongly magnetic metals, the net moment's fall with pressure was within 12% of the measured one in two of them, but three times too small in YFe₂, and in 29 crystals whose d ln m/d ln V was 1 or more, another meta-GGA found no magnetic order in half, and typically differed by a factor of two in the rest."}, "notes": ["The values leave out spin–orbit coupling.", "The remaining notes are on the crystal's structure and ground state.", "A non-collinear magnetic order, of which none was calculated, may be lower.", "r²SCAN can give a metal moments that are too large, or that the real one lacks, and can choose the wrong order."], "structure": {"cell": {"a": 3.994, "b": 12.037, "c": 7.788}, "sites": [["V", "4i", 0, 0.1661, 0], ["Pd", "4k", 0, 0, 0.2424], ["Pd", "8n", 0, 0.3301, 0.2309], ["Au", "2b", 0.5, 0, 0], ["Au", "2c", 0.5, 0, 0.5], ["Au", "4j", 0, 0.1682, 0.5]], "relaxed_in": "r²SCAN", "starting_structure": "a calculated one from the Alexandria database"}, "values": {"log_moment_slope_with_log_volume": 1.19, "hydrostatic_bulk_modulus_GPa": 168}, "ground_state": {"method": "r²SCAN", "program": "dft", "energy_above_hull_meV_per_atom": 0, "magnetic_order": "antiferromagnetic"}, "notes_on_the_results": {"notes": ["With 2% less and more volume (steps of 0.02 in ln V), and the shape and atoms relaxed, in the same magnetic order, the pressure changes by +3.54 and −3.16 GPa, which is a bulk modulus of 168 GPa. Each 1% of volume changes a by 0.37%, b by 0.33% and c by 0.31%.", "The integral of the spin density's size, which is 0.38 μB per atom, changes by −2.45% when squeezed and by +2.31% when stretched, so d ln m/d ln V is 1.19."]}, "run_times": {"this_property": ["r²SCAN relaxation in a fixed cell, 7 runs (24 atoms, 240 k-points, spin-polarised): from 3.0 min (2 steps) to 4.3 min (3 steps) on 16 vCPUs (Intel Xeon), summing to 27 min."]}}